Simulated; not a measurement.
{"subject": "Diffusion of one Sb adatom on Au(111)", "series": ["Adatoms on Au(111), in which the adatom changes", "Sb adatoms on metals' close-packed faces, in which the substrate's metal changes"], "substrate": "The cell has Au₆₄ and one adatom, in 11.60 × 11.60 Å at 60°, and is 22.6 Å high. It was cut from the fcc crystal (a = 4.101 Å in r²SCAN+rVV10), with close-packed rows along x, and its lowest 32 atoms are held. The clean slab was relaxed in each semilocal method, also from one random shake, which found nothing lower by over 0.02 eV. No other reconstruction was tried, whatever the real face does.", "method": {"r²SCAN+rVV10": "Plane-wave PAW in the DFT code, with a cutoff of 450 eV (the middle of a smooth one), 3 × 3 k-points centred on Γ, Gaussian smearing of 0.15 eV extrapolated to zero, and a dipole correction. Sites and saddles were run without spin, unless a test of each found a lower magnetic state. Each site and saddle is converged to 0.03 eV/Å on DFT's own forces, and each saddle's DFT curvature along its path is negative or nearly zero, unless a doubt says otherwise. Forces had an SCF tolerance of 1e-6 eV an atom, which is looser than the default. Each energy had the default, and the program's search for lower electronic states.", "PBEsol": "Converged in the same way at its own lattice constant (-0.4%), with a cutoff of 420 eV. Its points began at r²SCAN+rVV10's, and it had no search of its own for other sites or paths.", "RPBE": "Converged in the same way at its own lattice constant (+2.4%), with a cutoff of 420 eV. Its points began at r²SCAN+rVV10's, and it had no search of its own for other sites or paths.", "search": "The learned potential PET-MAD-S v1.6.0 and then PET-OMAD-S v1.0.0, corrected to this case's 9 r²SCAN+rVV10 points, proposed the structures. From 6 unlike places it found 2 sites and traced 2 paths between sites, and 4 exchanges with one surface atom, of which DFT followed the lowest if it came within about 0.6 eV of the hops. Every energy here is DFT's, but which sites a saddle joins, and the stability of each point in other directions, rest on that corrected potential. An exchange that DFT didn't follow can still end far below the adatom's lowest site.", "left_out": "The energies have no zero-point or thermal part, and no spin–orbit coupling. The cell is neutral, and the surface has no defects but those named."}, "known_errors": ["Against 87 measured barriers on flat faces, mostly of metals, r²SCAN+rVV10's median error is 26% (0.08 eV), more often too high than too low, which misses our mark of 20%. Between cases that share an adatom or a substrate and differ by over 0.1 eV, it has the right order in 169 of 186 pairs, with a mean error of 47% of the mean difference. The measurements have errors too, and those of different laboratories sometimes differ severalfold. On the 67 that all three have, the median errors are 25% in r²SCAN+rVV10, 26% in PBEsol and 19% in RPBE.", "Against 26 measured adsorption energies of metal atoms, nearly all on metals, r²SCAN+rVV10's median error is 26% (0.53 eV; always guessing the measured median gives 15%), and it binds too strongly in 21. That misses our mark of 10%.", "A harder search from other starts, begun on another potential, was made for 24 random cases of this sort. It changed none of 31 barriers by over 0.03 eV, and 2 more had a value in only one of the searches. Rearranged structures are only met by chance, and it met one over 0.1 eV below the usual search's lowest in 1 of those cases. In one its lowest site was 1.6 eV (20%) higher.", "In 15 random cases on flat metals, two more layers with a finer k-mesh and more vacuum changed barriers by a mean of 0.01 eV (2% of their mean size) and at most 0.03 eV, and adsorption energies by a mean of 0.04 eV (1% or less of their mean size) and at most 0.14 eV. In 1 case the larger cell gave no barrier. In one more the two cells' lowest sites were unlike structures, 2.8 eV apart.", "In 11 random cases on flat metals, a wider cell changed barriers by a mean of 0.01 eV (3% of their mean size) and at most 0.07 eV, and adsorption energies by a mean of 0.04 eV (1% of their mean size) and at most 0.11 eV. In one more the two cells' lowest sites were unlike structures, 1.1 eV apart."], "meanings": "An adsorption energy is from the clean slab and the free atom, and is negative where the atom binds. A barrier for hopping is the highest saddle on the lowest route that was found from the adatom's lowest site to a copy of it, less that site's energy. A structure counts as rearranged, and not as a site, if an atom of the slab has left its place, or if the adatom lies over 2 Å below where it would touch the slab from above (by covalent radii).", "energies_eV": {"barrier for hopping, in the easiest direction": {"r²SCAN+rVV10": 0.216, "PBEsol": 0.197, "RPBE": 0.184}, "adsorption energy": {"r²SCAN+rVV10": -3.33, "PBEsol": -3.598, "RPBE": -2.652}}, "agreement_between_methods": ["The barrier for hopping spans 0.032 eV among these 3 methods, or 16% of their mean size.", "The adsorption energy spans 0.946 eV among these 3 methods, or 30% of their mean size.", "They agree on the sign of each energy that more than one of them gives."], "rates_per_second": {"about": "At 25, 100, 250 and 400 °C, for crossing one copy of that saddle from the site that its barrier counts from, by transition-state theory with no tunnelling or recrossing. Every method takes r²SCAN+rVV10's prefactors, which treat the adatom alone, on a held slab, as a quantum harmonic oscillator. The prefactors haven't been checked against measurements, and an error of 0.1 eV in a barrier changes a rate 49-fold at 25 °C and 5.6-fold at 400 °C.", "hopping, in the easiest direction": {"prefactor": "2.5e12, 2.5e12, 2.5e12, 2.5e12 (from vibrations of 2.9, 2.9 and 4.7 THz at the site, and 3.5 and 4.7 THz across the saddle)", "r²SCAN+rVV10": "5.6e8, 3.0e9, 2.1e10, 6.0e10", "PBEsol": "1.2e9, 5.5e9, 3.2e10, 8.4e10", "RPBE": "1.9e9, 8.2e9, 4.2e10, 1.0e11", "fastest_over_slowest": "3.5, 2.7, 2, 1.7"}}, "routes_in_r²SCAN+rVV10": {"barrier for hopping, in the easiest direction": "Routes of this height span the whole plane. On the corrected potential one of them has 2 moves, of 1.7 and 1.7 Å, and advances by (1.4, -2.5) Å."}, "sites_and_saddles_in_r²SCAN+rVV10": {"lowest site": {"place": "an fcc hollow (above no atom of the second layer)", "nearest_neighbours_A": "3 Au at 2.64", "height_over_the_clean_slab's_outermost_atom_A": 1.93, "most_displaced_atom_of_the_slab": "Au, by 0.20 Å", "adatom's_Bader_charge_e": 0.53, "adatom's_Hirshfeld_moment_muB": 0.0, "change_in_the_work_function_eV": -0.15, "atoms_around_the_adatom_A": "Sb 0.00 0.00 0.00; Au 0.00 1.86 -1.87; Au -1.61 -0.93 -1.87; Au 1.61 -0.93 -1.87; Au 2.91 1.68 -1.94; Au -2.92 1.68 -1.94; Au 0.00 -3.37 -1.94"}, "saddle of the hop": {"energy_over_the_lowest_site_eV": 0.216, "place": "0.2 Å from a bridge", "nearest_neighbours_A": "1 Au at 2.60, 1 Au at 2.61, 1 Au at 2.83", "height_over_the_clean_slab's_outermost_atom_A": 1.95, "most_displaced_atom_of_the_slab": "Au, by 0.25 Å", "adatom's_Bader_charge_e": 0.52, "adatom's_Hirshfeld_moment_muB": 0.0, "change_in_the_work_function_eV": -0.17, "adatom's_rough_share_of_the_motion_along_the_path": 0.8, "atoms_around_the_adatom_A": "Sb 0.00 0.00 0.00; Au -1.70 0.22 -1.96; Au 1.70 0.23 -1.96; Au 0.00 -2.22 -1.75; Au 0.00 2.64 -1.82; Au 2.96 -2.34 -1.94; Au -2.96 -2.34 -1.94"}, "other site 1": {"energy_over_the_lowest_site_eV": 0.161, "place": "an hcp hollow (above an atom of the second layer)", "nearest_neighbours_A": "3 Au at 2.64", "height_over_the_clean_slab's_outermost_atom_A": 2.0, "most_displaced_atom_of_the_slab": "Au, by 0.18 Å", "adatom's_Bader_charge_e": 0.54, "adatom's_Hirshfeld_moment_muB": 0.0, "change_in_the_work_function_eV": -0.16, "atoms_around_the_adatom_A": "Sb 0.00 0.00 0.00; Au 0.00 -1.83 -1.91; Au -1.58 0.91 -1.91; Au 1.58 0.91 -1.91; Au 2.93 -1.69 -1.99; Au 0.00 3.38 -1.99; Au -2.93 -1.69 -1.99"}}, "clean_surface": {"work_function_eV": {"r²SCAN+rVV10": 5.18, "PBEsol": 5.23, "RPBE": 4.95}, "top_layer's_d_band_centre_from_the_Fermi_level_eV": {"r²SCAN+rVV10": {"Au": -3.71}}}, "free_atom": {"moment_muB": {"r²SCAN+rVV10": 3.0, "PBEsol": 3.0, "RPBE": 3.0}}, "run_times": ["r²SCAN+rVV10 relaxation of a bulk metal in the DFT code (1 atoms): 8 s on 8 vCPUs (AMD EPYC).", "r²SCAN+rVV10 relaxation of a clean slab (64 atoms): 400 s on 16 vCPUs (AMD EPYC).", "search for sites and paths on the learned potential PET-MAD-S v1.6.0 (65 atoms): 276 s on 8 vCPUs (AMD EPYC).", "r²SCAN+rVV10 single points that steer the search in the DFT code, 2 runs (65 atoms): 12 to 16 s each on one H100.", "search for sites and paths on the learned potential PET-OMAD-S v1.0.0, corrected to the DFT points so far, 3 runs (65 atoms): 75 to 173 s each on 8 vCPUs (AMD EPYC).", "r²SCAN+rVV10 points that settle a minimum, and its search for lower states, in the DFT code, 2 runs (65 atoms): 32 to 57 s each on one H100.", "r²SCAN+rVV10 points that settle a saddle, and its search for lower states, in the DFT code (65 atoms): 33 s on one H100.", "r²SCAN+rVV10 single point of a clean slab, with the search for lower states, in the DFT code (64 atoms): 299 s on 16 vCPUs (AMD EPYC).", "r²SCAN+rVV10 states of a free atom in the DFT code (1 atoms): 40 s on 8 vCPUs (AMD EPYC).", "r²SCAN+rVV10 single points for the adatom's vibrations in the DFT code, 2 runs (65 atoms): 21 to 22 s each on one H100.", "PBEsol relaxation of a bulk metal in the DFT code (1 atoms): 7 s on 8 vCPUs (AMD EPYC).", "PBEsol relaxation of a clean slab, 2 runs (64 atoms): 18 to 185 s each on 16 vCPUs (AMD EPYC).", "PBEsol single point of a clean slab, with the search for lower states, in the DFT code (64 atoms): 193 s on 16 vCPUs (AMD EPYC).", "PBEsol states of a free atom in the DFT code (1 atoms): 12 s on 8 vCPUs (AMD EPYC).", "PBEsol points that settle a minimum, and its search for lower states, in the DFT code, 2 runs (65 atoms): 22 to 39 s each on one H100.", "PBEsol points that settle a saddle, and its search for lower states, in the DFT code (65 atoms): 25 s on one H100.", "RPBE relaxation of a bulk metal in the DFT code (1 atoms): 7 s on 8 vCPUs (AMD EPYC).", "RPBE relaxation of a clean slab, 2 runs (64 atoms): 19 to 195 s each on 16 vCPUs (AMD EPYC).", "RPBE single point of a clean slab, with the search for lower states, in the DFT code (64 atoms): 187 s on 16 vCPUs (AMD EPYC).", "RPBE states of a free atom in the DFT code (1 atoms): 14 s on 8 vCPUs (AMD EPYC).", "RPBE points that settle a minimum, and its search for lower states, in the DFT code, 2 runs (65 atoms): 27 to 72 s each on one H100.", "RPBE points that settle a saddle, and its search for lower states, in the DFT code (65 atoms): 49 s on one H100."]}